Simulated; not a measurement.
{"formula": "MgSnO3", "space_group": "I4/mcm", "property": "surface energy and band edges", "of": {"face": "(2 1 1)", "termination": "half a plane of SnO2, with O at 0.38 Å beneath it as cut"}, "method": {"name": "r²SCAN on a slab", "program": "dft"}, "notes": ["The cut leaves half of one plane on each side, and a face that ends in a whole plane can have very different values.", "The cut breaks 9.9 Sn–O (1.95 to 2.06 Å) and 8.0 Mg–O (2.32 Å) bonds per nm², besides 11.9 Mg–O (2.75 Å) contacts, for the two new faces together.", "The slab is bare and stoichiometric. A learned potential (PET-OMat) chose its cut and starting positions, from which r²SCAN relaxed it, with its middle held.", "The values leave out spin–orbit coupling.", "The remaining notes are on the crystal's structure and ground state.", "The gap of an oxide of Zn, Cd, In or tetravalent Sn in r²SCAN is often half the real one."], "caution": "Some of these results are doubtful; see the notes after them.", "structure": {"cell": {"a": 5.491, "c": 7.815}, "sites": [["Mg", "4b", 0, 0.5, 0.25], ["Sn", "4c", 0, 0, 0], ["O", "4a", 0, 0, 0.25], ["O", "8h", 0.1615, 0.6615, 0]], "relaxed_in": "r²SCAN", "starting_structure": "a guess, made by putting other elements into another crystal's structure, and relaxing or resizing it with learned potentials", "slab": {"atoms": 160, "thickness_A": 18.7, "surface_cell": {"a": 9.55, "b": 11.02, "gamma": 107.1}}}, "values": {"surface_energy_J_per_m2": null, "ionisation_energy_eV": null, "electron_affinity_eV": null}, "ground_state": {"method": "r²SCAN", "program": "dft", "energy_above_hull_meV_per_atom": 369, "magnetic_order": "none"}, "notes_on_the_results": {"notes": ["More than 3.5 Å below the face, neighbouring atoms move 1.1 Å against each other as the slab relaxes, so it may no longer be a piece of this crystal. The relaxed slab lies lower in energy than the crystal. So its figures are unreliable, and none is given as a value.", "The remaining notes are on the crystal's structure and ground state.", "Another structure of this formula, one from the Materials Project in space group R-3, lies 360 meV per atom below the crystal."], "on_the_method": {"known_error": "None applies, since it gives no value."}}, "run_times": {"this_property": ["The learned potential PET-OMat, first guess at the structure, which DFT may not use (10 atoms): 11 s on 4 vCPUs (AMD EPYC).", "The learned potential PET-OMat, screening and relaxations of candidate slabs, 3 runs (at most 128 atoms): from 2.1 min (1 face) to 11 min (12 faces) on 16 vCPUs (AMD EPYC), summing to 17 min.", "r²SCAN relaxation in a fixed cell, 7 runs (cell with vacuum): from 24 s (40 atoms, 9 k-points, 6 steps) to 2.3 min (160 atoms, 4 k-points, 11 steps) on 16 vCPUs (AMD EPYC), summing to 6.9 min.", "r²SCAN single point, 13 runs: from 8 s (20 atoms, 88 k-points) to 6.5 min (100 atoms, 60 k-points, cell with vacuum) on 16 vCPUs (AMD EPYC), summing to 16 min.", "r²SCAN single point, 6 runs: from 7 s (10 atoms, 108 k-points) to 83 s (10 atoms, 1,500 k-points) on 4 vCPUs (AMD EPYC), summing to 2.9 min.", "r²SCAN single point with band energies, 3 runs (cell with vacuum): from 46 s (60 atoms, 12 k-points, bands at 29 k-points) to 2.8 min (160 atoms, 6 k-points, bands at 14 k-points) on 16 vCPUs (AMD EPYC), summing to 5.3 min.", "r²SCAN single point with band energies (10 atoms, 75 k-points, bands at 1 k-point): 9 s on 4 vCPUs (AMD EPYC).", "HSE06 single point with band energies (10 atoms, 75 k-points, bands at 1 k-point): 10 s on 16 vCPUs (AMD EPYC).", "Together these used 12 vCPU-hours.", "These runs were for 6 cuts of its faces together."]}}